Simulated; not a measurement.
{"material": "P4/mbm Ta₃B₂(100) on P6/mmm TaB₂(10-12)", "family": "joints between two conductors", "design": {"substrate": "TaB2", "film": "Ta3B2", "fit": 1}, "method": "One abrupt interface between two stoichiometric slabs in vacuum, at 0 K, with the film strained to the substrate. Indices are on the axes of each space group's standard setting. Each crystal was relaxed beforehand in r²SCAN+rVV10 in VASP. The learned potential PET-MAD ranked its faces and endings, and with D3 chose the arrangement, and but for magnetic metals and some other magnets set the film's thinning and inner displacements and each slab's far face, which DFT holds as they are. r²SCAN+rVV10 in our DFT code (PAW, 480 eV, dipole correction) relaxed up to 6 Å on each side of the interface, and the same atoms of each slab alone, for up to three pairs of endings. The values are those of the pair with the highest work of separation less the cost of its two cuts, which is the potential's less what the bare slabs gain in DFT.", "check_against_measurements": {"summary": "The works were compared with published values for 30 pairs. The 6 pairs of solid elements, whose values rest on estimated surface energies, were 0.27 J/m² off (root mean square), but the 24 of a metal on a carbide, nitride or boride, mostly measured as liquid drops and then raised by 28% (the median by which the solid metals' calculated surface energies exceed their liquids' measured surface tensions), were 1.3 J/m² too high on average, and their differences hardly beat predicting none (1.15 against 1.26 J/m²). The work functions of 41 faces, nearly all of elements, were 0.31 eV off, and 0.11 eV too low on average. Works between other compounds, and the distance, are unchecked. About a fifth of the library was added after this comparison: most of its magnets, ordered alloys and semimetals, every crystal of over 24 atoms, and those with Pr, Nd or a noble gas.", "properties": {"work of separation": {"bar": "missed, with an error in a change of 1.18 J/m², against a bar of 0.45 and 1.44 for predicting no change", "least_change_taken_as_resolved": "1.45 J/m²"}, "contact potential": {"bar": "missed, with an error in a change of 0.41 eV, against a bar of 0.30 and 0.82 for predicting no change", "least_change_taken_as_resolved": "0.45 eV"}}}, "warnings": ["Nothing tests how far the two crystals would react in time, or whether this interface could be grown. Other faces, endings or oxygen contents can give very different values."], "caution": "Some of these results are doubtful; see the notes after them.", "substrate": {"formula": "TaB2", "space_group": "P6/mmm", "lattice_lengths_A": [3.082, 3.082, 3.31], "face": "(10-12)", "cells_in_the_ending": 1, "outer_planes_before_relaxing": "B, B at 0.5 Å, Ta at 0.9 Å, B at 1.4 Å", "on_the_relaxed_bare_face": "each element's outermost atom lies at a depth of 0.0 Å for B and 0.9 Å for Ta", "bare_work_function_eV": 5.01}, "film": {"formula": "Ta3B2", "space_group": "P4/mbm", "lattice_lengths_A": [6.169, 6.169, 3.28], "face": "(100)", "cells_in_the_ending": 1, "outer_planes_before_relaxing": "Ta, B at 0.4 Å, Ta at 1.1 Å, B at 1.8 Å", "on_the_relaxed_bare_face": "each element's outermost atom lies at a depth of 0.0 Å for Ta and 0.5 Å for B", "note": "The lattice lengths are the unstrained crystal's, and the bare levels the strained film's.", "bare_work_function_eV": 4.26}, "fit": "2 cells of Ta₃B₂(100) on 2 of TaB₂(10-12), with [010] along [1-210], in 38.7 Å² and 88 atoms; the film is strained by −0.1% and −4.3% in the plane and +1.1% along its normal", "values": {"work_of_separation_J_per_m2": 5.44, "shortest_distance_across_A": 1.76, "contact_potential_eV": -0.74}, "standard_errors": {}, "definitions": {"work_of_separation_J_per_m2": "The energy to part the interface into two relaxed slabs, with the film still strained.", "shortest_distance_across_A": "The shortest distance between an atom of the substrate and one of the film.", "contact_potential_eV": "The film's work function less the substrate's, on the bare faces that join."}, "search": ["the learned potential PET-MAD, with D3's dispersion, relaxed 48 placings of 6 pairs of endings, and has a work of separation of 5.87 J/m² for this one", "TaB₂ ends, before relaxing and in one cell of its face, in B, B at 0.5 Å, Ta at 0.9 Å, B at 1.4 Å", "Ta₃B₂ ends, before relaxing and in one cell of its face, in Ta, B at 0.4 Å, Ta at 1.1 Å, B at 1.8 Å"], "other_endings": ["in the same DFT with TaB₂ ending in Ta, B at 0.5 Å, B at 0.9 Å, Ta at 1.4 Å, which ranks 1.03 J/m² behind: contact potential +0.11 eV and work of separation 4.33 J/m², with a bare work function of 4.15 eV for TaB₂ and B–Ta nearest across (its joined cell's furthest atom, of Ta, moved 1.69 Å; less sure, for a rearranged joined cell and the start of a reaction or of mixing)", "in the same DFT with TaB₂ ending in Ta, B at 0.5 Å, B at 0.9 Å, Ta at 1.4 Å and Ta₃B₂ ending in B, Ta at 0.4 Å, Ta at 1.3 Å, B at 1.7 Å, which ranks 1.25 J/m² behind: contact potential +0.52 eV and work of separation 4.31 J/m², with a bare work function of 4.15 eV for TaB₂, a bare work function of 4.68 eV for Ta₃B₂ and B–B nearest across (its joined cell's furthest atom, of B, moved 0.66 Å)"], "bonding": "shortest distance across 1.76 Å (B–B, the film's atom first); contacts within 1.17 times their covalent radii and 0.7 Å of both atoms' shortest: B–B 7.7 per nm² at 1.76–1.81 Å, Ta–B 36.2 per nm² at 2.26–2.65 Å, B–Ta 2.6 per nm² at 2.40 Å, Ta–Ta 12.9 per nm² at 2.79–3.08 Å", "structure": {"cell_A": [[6.164, 0.0, 0.0], [0.0, 6.281, 0.0], [0.0, 0.0, 35.84]], "symbols": "Ta B B Ta B B Ta B B Ta B B Ta B B Ta B B Ta B B Ta B B Ta B B Ta B B Ta B B Ta B B Ta B B Ta B B Ta B B Ta B B Ta B Ta B Ta Ta B Ta B Ta Ta B Ta B Ta Ta B Ta B Ta Ta B Ta B Ta Ta B Ta B Ta Ta B Ta B Ta Ta B Ta B Ta", "substrate_atoms": 48, "positions_from_the_learned_potential_A": [[3.08, 0.58, 6.53], [3.08, 4.51, 6.87], [1.54, 5.2, 7.04], [1.54, 2.94, 7.8], [1.54, 0.52, 8.24], [0.0, 1.31, 8.69], [3.08, 5.21, 9.17], [3.08, 2.84, 9.63], [1.54, 3.61, 10.09], [1.54, 1.22, 10.54], [1.54, 5.12, 11.02], [0.0, 5.87, 11.49], [3.07, 3.48, 11.95], [3.08, 1.1, 12.44], [1.54, 1.85, 12.9], [1.54, 5.77, 13.36], [1.54, 3.37, 13.82], [0.02, 4.15, 14.24], [3.08, 1.76, 14.8], [3.06, 5.65, 15.25], [1.53, 0.11, 15.81], [1.48, 4.01, 16.14], [1.01, 2.68, 18.07], [5.8, 2.59, 17.11], [6.16, 0.58, 6.53], [0.0, 4.51, 6.87], [4.62, 5.2, 7.04], [4.62, 2.94, 7.8], [4.62, 0.52, 8.24], [3.08, 1.31, 8.69], [0.0, 5.21, 9.17], [0.0, 2.84, 9.63], [4.62, 3.61, 10.09], [4.62, 1.22, 10.54], [4.62, 5.12, 11.02], [3.08, 5.87, 11.49], [0.01, 3.48, 11.95], [0.0, 1.1, 12.43], [4.63, 1.84, 12.9], [4.62, 5.75, 13.35], [4.62, 3.37, 13.77], [3.05, 4.14, 14.27], [0.01, 1.75, 14.78], [0.03, 5.66, 15.27], [4.64, 0.08, 15.69], [4.62, 4.08, 15.92], [4.68, 1.46, 16.63], [1.68, 1.54, 16.81], [0.27, 5.88, 29.31], [4.92, 4.31, 28.81], [2.46, 4.31, 28.52], [0.11, 4.31, 27.62], [4.42, 5.88, 27.2], [1.37, 5.88, 26.37], [3.12, 4.31, 25.92], [5.54, 4.31, 25.24], [1.77, 4.31, 24.58], [3.54, 5.88, 24.14], [0.46, 5.88, 23.24], [4.86, 4.31, 22.79], [2.46, 4.33, 22.16], [0.02, 4.32, 21.46], [4.43, 5.88, 20.98], [1.32, 5.87, 20.16], [3.13, 4.33, 19.7], [5.56, 4.28, 18.81], [1.74, 4.27, 18.53], [3.24, 5.96, 17.73], [0.27, 2.74, 29.31], [4.92, 1.17, 28.81], [2.46, 1.17, 28.52], [0.11, 1.17, 27.62], [4.42, 2.74, 27.2], [1.37, 2.74, 26.37], [3.12, 1.17, 25.92], [5.54, 1.17, 25.24], [1.77, 1.17, 24.58], [3.54, 2.74, 24.14], [0.46, 2.74, 23.24], [4.85, 1.17, 22.79], [2.46, 1.15, 22.16], [0.02, 1.16, 21.47], [4.44, 2.75, 21.01], [1.35, 2.74, 20.29], [3.13, 1.17, 19.74], [5.52, 1.17, 18.92], [1.73, 1.18, 18.58], [3.37, 2.73, 18.01]], "relaxed_positions_A": [[3.08, 0.58, 6.53], [3.08, 4.51, 6.87], [1.54, 5.2, 7.04], [1.54, 2.94, 7.8], [1.54, 0.52, 8.24], [0.0, 1.31, 8.69], [3.08, 5.21, 9.17], [3.08, 2.84, 9.63], [1.54, 3.61, 10.09], [1.54, 1.22, 10.54], [1.54, 5.12, 11.02], [0.0, 5.87, 11.49], [3.07, 3.48, 11.97], [3.08, 1.12, 12.44], [1.54, 1.87, 12.91], [1.54, 5.79, 13.35], [1.54, 3.39, 13.84], [0.01, 4.17, 14.26], [3.09, 1.79, 14.82], [3.06, 5.69, 15.27], [1.54, 0.15, 15.81], [1.49, 4.05, 16.17], [1.03, 2.73, 18.08], [5.83, 2.62, 17.1], [6.16, 0.58, 6.53], [0.0, 4.51, 6.87], [4.62, 5.2, 7.04], [4.62, 2.94, 7.8], [4.62, 0.52, 8.24], [3.08, 1.31, 8.69], [0.0, 5.21, 9.17], [0.0, 2.84, 9.63], [4.62, 3.61, 10.09], [4.62, 1.22, 10.54], [4.62, 5.12, 11.02], [3.08, 5.87, 11.49], [0.01, 3.49, 11.96], [0.0, 1.12, 12.42], [4.62, 1.87, 12.91], [4.61, 5.78, 13.34], [4.62, 3.4, 13.78], [3.05, 4.16, 14.3], [0.0, 1.77, 14.77], [0.03, 5.68, 15.29], [4.64, 0.12, 15.7], [4.63, 4.11, 15.94], [4.67, 1.51, 16.64], [1.65, 1.56, 16.85], [0.29, 5.92, 29.37], [4.94, 4.35, 28.86], [2.48, 4.34, 28.57], [0.13, 4.35, 27.68], [4.44, 5.92, 27.26], [1.39, 5.92, 26.43], [3.14, 4.35, 25.97], [5.56, 4.35, 25.3], [1.79, 4.35, 24.64], [3.56, 5.92, 24.2], [0.48, 5.92, 23.3], [4.88, 4.35, 22.83], [2.48, 4.36, 22.2], [0.05, 4.35, 21.51], [4.47, 5.91, 21.02], [1.33, 5.91, 20.22], [3.15, 4.38, 19.72], [5.57, 4.32, 18.84], [1.74, 4.33, 18.54], [3.28, 5.99, 17.77], [0.29, 2.78, 29.37], [4.94, 1.2, 28.86], [2.48, 1.2, 28.57], [0.13, 1.2, 27.68], [4.44, 2.77, 27.26], [1.39, 2.77, 26.43], [3.14, 1.21, 25.97], [5.56, 1.21, 25.3], [1.79, 1.21, 24.64], [3.56, 2.78, 24.2], [0.48, 2.78, 23.3], [4.87, 1.2, 22.83], [2.48, 1.19, 22.21], [0.05, 1.2, 21.51], [4.47, 2.78, 21.04], [1.37, 2.78, 20.31], [3.14, 1.19, 19.77], [5.54, 1.2, 18.94], [1.74, 1.22, 18.62], [3.37, 2.77, 18.03]], "largest_force_eV_per_A": 0.036}, "notes_on_the_results": {"warnings": ["The joined cell has rearranged, moving an atom of B in TaB₂ by 1.9 Å, and another search could end elsewhere."]}, "run_times": ["structure search with the learned potential PET-MAD and D3 (88 atoms): 219 s on 16 vCPUs (AMD EPYC).", "r²SCAN+rVV10 relaxation of a slab in our DFT code, 7 runs (40 to 88 atoms): 63 to 204 s each on 16 vCPUs (AMD EPYC).", "r²SCAN+rVV10 single point of a slab in our DFT code, 7 runs (40 to 88 atoms): 20 to 155 s each on 16 vCPUs (AMD EPYC, Intel Xeon)."]}